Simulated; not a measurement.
{"formula": "BaLa2Te4", "space_group": "Cmcm", "property": "infrared spectrum", "method": {"name": "r²SCAN+rVV10, from the harmonic vibrations at Γ and the Born charges, with the response to a field in r²SCAN", "program": "dft", "known_error": "In our tests of r²SCAN on 200 measured infrared and Raman lines of 41 crystals, half of the frequencies were within 1.6% and nine in ten within 7%, soft ones worst, but no intensity was compared with a measurement."}, "notes": ["By symmetry, the optical modes are 6Ag + 4B1g + 2B2g + 6B3g, seen in Raman spectra alone; 7B1u + 7B2u + 4B3u, seen in infrared spectra alone; and 3Au, seen in neither.", "Only a few kinds of bond are examined in naming a mode's motion, so it may also stretch others.", "The lines are at their harmonic, transverse frequencies, and a negative one is imaginary. Stability away from Γ wasn't calculated. Intensities are areas, averaged over directions and for a mole of the formula as it's written. A relative one has the largest as 100, and is null where symmetry forbids the line. Brackets give the direction of the field that is absorbed. Only the main shares of the kinetic energy are given.", "The values leave out spin–orbit coupling.", "The remaining notes are on the crystal's structure and ground state.", "Without spin–orbit coupling, a narrow gap in r²SCAN+rVV10 of a compound of Sb, Te, Hg or Tl can be too wide as well as too narrow.", "With spin–orbit coupling a gap in r²SCAN+rVV10 is usually too narrow, so it needn't be nearer the real one than the gap without."], "caution": "Some of these results are doubtful; see the notes after them.", "structure": {"cell": {"a": 4.644, "b": 15.161, "c": 15.645}, "sites": [["Ba", "4c", 0, 0.1117, 0.25], ["La", "8f", 0, 0.3654, 0.0671], ["Te", "4a", 0, 0, 0], ["Te", "4c", 0, 0.4468, 0.25], ["Te", "8f", 0, 0.2707, 0.6182]], "relaxed_in": "r²SCAN+rVV10", "starting_structure": "a calculated one from the Alexandria database"}, "values": {"infrared_active_lines": 18, "strongest_line_cm-1": 114, "its_intensity_km_per_mol": 535, "total_intensity_km_per_mol": 1590, "highest_polar_longitudinal_frequency_cm-1": 176, "lines": [{"frequency_cm-1": -11, "symmetry": "B1u (∥ c)", "relative_intensity": 3, "raman_active": false, "kinetic_energy": "Te 62%, La 19%, Ba 19%"}, {"frequency_cm-1": 29, "symmetry": "Au", "relative_intensity": null, "raman_active": false, "kinetic_energy": "La 50%, Te 50%"}, {"frequency_cm-1": 37, "symmetry": "B2u (∥ b)", "relative_intensity": 2, "raman_active": false, "kinetic_energy": "Te 93%"}, {"frequency_cm-1": 38, "symmetry": "B1g", "relative_intensity": null, "raman_active": true, "kinetic_energy": "Te 60%, Ba 35%"}, {"frequency_cm-1": 44, "symmetry": "Ag", "relative_intensity": null, "raman_active": true, "kinetic_energy": "Te 47%, Ba 42%"}, {"frequency_cm-1": 46, "symmetry": "B1u (∥ c)", "relative_intensity": 4, "raman_active": false, "kinetic_energy": "Te 70%, La 27%"}, {"frequency_cm-1": 48, "symmetry": "B3u (∥ a)", "relative_intensity": 1, "raman_active": false, "kinetic_energy": "Te 60%, La 20%, Ba 20%"}, {"frequency_cm-1": 52, "symmetry": "B3g", "relative_intensity": null, "raman_active": true, "kinetic_energy": "Te 39%, La 33%, Ba 28%"}, {"frequency_cm-1": 56, "symmetry": "B3g", "relative_intensity": null, "raman_active": true, "kinetic_energy": "Ba 52%, Te 33%"}, {"frequency_cm-1": 59, "symmetry": "B2u (∥ b)", "relative_intensity": 0, "raman_active": false, "kinetic_energy": "Te 64%, La 31%"}, {"frequency_cm-1": 64, "symmetry": "B2g", "relative_intensity": null, "raman_active": true, "kinetic_energy": "La 60%, Te 40%"}, {"frequency_cm-1": 66, "symmetry": "B1g", "relative_intensity": null, "raman_active": true, "kinetic_energy": "La 50%, Te 49%"}, {"frequency_cm-1": 70, "symmetry": "B1u (∥ c)", "relative_intensity": 6, "raman_active": false, "kinetic_energy": "Ba 61%, Te 29%"}, {"frequency_cm-1": 75, "symmetry": "Ag", "relative_intensity": null, "raman_active": true, "kinetic_energy": "Te 76%, La 23%"}, {"frequency_cm-1": 79, "symmetry": "B2u (∥ b)", "relative_intensity": 3, "raman_active": false, "kinetic_energy": "Te 57%, Ba 35%"}, {"frequency_cm-1": 89, "symmetry": "B3u (∥ a)", "relative_intensity": 1, "raman_active": false, "kinetic_energy": "Te 53%, Ba 43%"}, {"frequency_cm-1": 90, "symmetry": "B3g", "relative_intensity": null, "raman_active": true, "kinetic_energy": "Te 75%, La 16%"}, {"frequency_cm-1": 91, "symmetry": "B1g", "relative_intensity": null, "raman_active": true, "kinetic_energy": "Ba 52%, Te 32%, La 16%"}, {"frequency_cm-1": 99, "symmetry": "Au", "relative_intensity": null, "raman_active": false, "kinetic_energy": "Te 96%"}, {"frequency_cm-1": 99, "symmetry": "Ag", "relative_intensity": null, "raman_active": true, "kinetic_energy": "Te 75%"}, {"frequency_cm-1": 102, "symmetry": "B1u (∥ c)", "relative_intensity": 3, "raman_active": false, "kinetic_energy": "Te 86%", "motion": "stretches La–Te"}, {"frequency_cm-1": 102, "symmetry": "B3g", "relative_intensity": null, "raman_active": true, "kinetic_energy": "Te 70%, La 23%"}, {"frequency_cm-1": 103, "symmetry": "B3u (∥ a)", "relative_intensity": 7, "raman_active": false, "kinetic_energy": "Te 80%, Ba 20%"}, {"frequency_cm-1": 105, "symmetry": "B2u (∥ b)", "relative_intensity": 26, "raman_active": false, "kinetic_energy": "Te 59%, Ba 39%"}, {"frequency_cm-1": 107, "symmetry": "Ag", "relative_intensity": null, "raman_active": true, "kinetic_energy": "Te 52%, Ba 42%"}, {"frequency_cm-1": 107, "symmetry": "B2g", "relative_intensity": null, "raman_active": true, "kinetic_energy": "Te 60%, La 40%", "motion": "stretches La–Te"}, {"frequency_cm-1": 110, "symmetry": "B1g", "relative_intensity": null, "raman_active": true, "kinetic_energy": "Te 58%, La 29%", "motion": "stretches La–Te"}, {"frequency_cm-1": 112, "symmetry": "B1u (∥ c)", "relative_intensity": 0, "raman_active": false, "kinetic_energy": "Te 78%, La 22%", "motion": "stretches La–Te"}, {"frequency_cm-1": 113, "symmetry": "Au", "relative_intensity": null, "raman_active": false, "kinetic_energy": "Te 55%, La 45%", "motion": "stretches La–Te"}, {"frequency_cm-1": 114, "symmetry": "B3u (∥ a)", "relative_intensity": 100, "raman_active": false, "kinetic_energy": "Te 52%, La 45%", "motion": "stretches La–Te"}, {"frequency_cm-1": 118, "symmetry": "B2u (∥ b)", "relative_intensity": 4, "raman_active": false, "kinetic_energy": "Te 90%"}, {"frequency_cm-1": 119, "symmetry": "B2u (∥ b)", "relative_intensity": 60, "raman_active": false, "kinetic_energy": "La 54%, Te 45%", "motion": "stretches La–Te"}, {"frequency_cm-1": 129, "symmetry": "Ag", "relative_intensity": null, "raman_active": true, "kinetic_energy": "La 71%, Te 29%", "motion": "stretches La–Te"}, {"frequency_cm-1": 130, "symmetry": "B1u (∥ c)", "relative_intensity": 11, "raman_active": false, "kinetic_energy": "Te 58%, La 41%", "motion": "stretches La–Te"}, {"frequency_cm-1": 138, "symmetry": "B3g", "relative_intensity": null, "raman_active": true, "kinetic_energy": "La 77%, Te 23%", "motion": "stretches La–Te"}, {"frequency_cm-1": 141, "symmetry": "B1u (∥ c)", "relative_intensity": 64, "raman_active": false, "kinetic_energy": "Te 62%, La 38%", "motion": "stretches La–Te"}, {"frequency_cm-1": 147, "symmetry": "Ag", "relative_intensity": null, "raman_active": true, "kinetic_energy": "La 78%, Te 20%", "motion": "stretches La–Te"}, {"frequency_cm-1": 158, "symmetry": "B2u (∥ b)", "relative_intensity": 0, "raman_active": false, "kinetic_energy": "La 64%, Te 36%", "motion": "stretches La–Te"}, {"frequency_cm-1": 161, "symmetry": "B3g", "relative_intensity": null, "raman_active": true, "kinetic_energy": "Te 60%, La 37%", "motion": "stretches La–Te"}]}, "ground_state": {"method": "r²SCAN+rVV10", "program": "dft", "energy_above_hull_meV_per_atom": 46, "magnetic_order": "none"}, "notes_on_the_results": {"notes": ["The Born charges, as means over directions and each element's atoms, are 2.75 for Ba, 4.05 for La and −2.71 for Te. A line's dipole needn't follow from the mean Born charges, since their principal values run from −4.13 to −1.42 for Te.", "The lowest vibration at Γ, at 11i cm⁻¹, is too near zero to tell whether the crystal would distort.", "The remaining notes are on the crystal's structure and ground state.", "The crystal lies 46 meV per atom above another structure of this formula, one built by analogy in space group I-42d."]}, "run_times": {"this_property": ["r²SCAN+rVV10 finite-difference Γ-point phonons with their ground state, 2 runs (14 atoms): 2.5 min (48 k-points) and 4.0 min (192 k-points) on 16 vCPUs.", "r²SCAN DFPT permittivity and Born charges with their ground state (14 atoms, 48 k-points, further k-points of its own for the field's response): 1.9 min on 16 vCPUs (Intel Xeon).", "Together these used 2.2 vCPU-hours."]}}